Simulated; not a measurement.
{"formula": "La2MoN3", "space_group": "Immm", "property": "optical response and colour of a metal", "method": {"name": "r²SCAN", "program": "dft", "known_error": "In our tests on 21 metals, its reflectance near 633 nm missed the measured one by 4 percentage points in the median, but by 19 to 28 in copper, TiN and AuAl₂, and in an earlier test by 38 in VN."}, "notes": ["The spectrum is that of independent particles, without local fields or spin–orbit coupling. The free electrons' damping isn't calculated, but taken as 0.1 eV. The transitions between bands are smeared by 0.1 eV, and their lifetimes, which would smooth peaks and dips, are left out.", "A reflectance is a flat surface's at normal incidence, and the colour is that of its mirror reflection in daylight. They and ε are means over polarisations. The film is free-standing and has that mean ε, and the sunlight is AM1.5G. The sphere is far smaller than the wavelength, and a value for a range is a mean over photon energy.", "r²SCAN misplaces the f levels of La, so the transitions from or to them are unreliable.", "The lowest plasmon is taken as the first energy at which ε₁ rises through zero with an ε₂ under 2, or under 5 if that zero is sharp. The strongest peak of energy loss can lie far higher."], "values": {"unscreened_plasma_energy_of_free_electrons_eV": 3.46, "least_unscreened_plasma_energy_over_polarisations_eV": 2.23, "polarisation_of_plasmon_and_onset": "along b", "lowest_plasmon_eV": 1.11, "interband_onset_eV": null, "width_of_clear_window_above_plasmon_eV": 0.0, "reflectance_percent": {"450 nm": 32, "550 nm": 39, "633 nm": 47, "650 nm": 47}, "permittivity_at_633_nm": {"ε1": 3.3, "ε2": 11}, "interband_ε2": {"0.5 eV": 5.3, "0.75 eV": 3.2, "1 eV": 2.5, "1.25 eV": 7.8, "1.5 eV": 17, "2 eV": 10, "3 eV": 6.5, "5 eV": 7.2}, "colour_CIELAB": {"L*": 69, "a*": 4, "b*": 10, "C*": 11}, "sunlight_absorbed_by_an_opaque_piece_percent": 58, "daylight_through_a_10_nm_film_percent": 46, "width_of_hyperbolic_range_eV": 0.36, "absorption_of_a_small_sphere_in_water_um2_per_um3": {"400 to 700 nm": 20, "700 to 1350 nm": 6.2}, "mean_interband_ε2_from_800_to_2500_nm": 6.6}, "structure": {"cell": {"a": 3.629, "b": 4.018, "c": 13.043}, "sites": [["La", "4i", 0, 0, 0.3538], ["Mo", "2a", 0, 0, 0], ["N", "2d", 0.5, 0, 0.5], ["N", "4i", 0, 0, 0.1552]], "relaxed_in": "r²SCAN", "starting_structure": "a calculated one from the Alexandria database"}, "ground_state": {"method": "r²SCAN", "program": "dft", "energy_above_hull_meV_per_atom": 39, "magnetic_order": "none"}, "notes_on_the_results": {"notes": ["The free electrons' plasma energy is 3.46 eV (3.5 along a, 4.3 along b and 2.2 along c). The plasmon is given for light polarised along b, where the crystal conducts best. With the transitions between bands, the lowest plasmon lies at 1.11 eV, where that polarisation's ε₁ rises through zero and ε₂, with the free electrons' part, is 4.5. With such a loss a zero counts only if its width is under a fifth of its energy, and this one's width is 0.20 eV, which depends on the assumed damping. By axis, the lowest plasmons are: none under 8 eV (a zero at 0.86 eV is too damped) along a, 1.11 eV along b and none under 8 eV (a zero at 0.60 eV is too damped) along c.", "Up to 8 eV, the mean ε₂ of the transitions between bands has local peaks of 17 at 1.5 eV and 7.9 at 4.1 eV. For light polarised along b, the ε₂ of the transitions between bands is already over 1 at 0.3 eV, the lowest energy that is looked at, so no onset is given. It is over 1 at the plasmon, so no clear window, in which it would stay under 1, opens there.", "At 633 nm, by axis, ε is −5.3 + 8.2i along a, 2.6 + 15i along b and 13 + 9.7i along c. Depending on the polarisation, it reflects 57% along a, 46% along b and 38% along c, a contrast of 18 points by the unrounded values.", "Between 0.5 and 5 eV, a small sphere of it in water absorbs with its most prominent peak at 1.03 eV, where its cross-section for each volume is 11 μm² per μm³ and ε is −3.9 + 3.9i for the polarisation that absorbs most. By 5 eV that cross-section has risen further, to 36. The sphere's plasmon needs ε₁ near −3.5 and a small ε₂.", "From 0.67 eV to 1.03 eV the crystal is hyperbolic: ε₁ is negative for one polarisation and positive for another, and in both larger in size than ε₂. The loss matters least at 0.82 eV, where ε is −1.3 + 7.6i along a, −18 + 6.3i along b and 7.7 + 2.6i along c. Its lower end is set by the positive ε₁, and just beyond it ε is 2.8 + 3.1i along c. Its upper end is set by the negative ε₁, and just beyond it ε is −3.4 + 3.9i along b."]}, "run_times": {"this_property": ["r²SCAN single point with independent-particle optics (6 atoms, 720 k-points, 180-point k-mesh for the optics, 86 bands, k·p interpolation between the k-points): 59 s on 4 vCPUs (AMD EPYC)."]}}